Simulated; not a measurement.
{"formula": "Ti3GaAl2", "space_group": "Cmmm", "property": "relaxed structure and formation energy", "method": {"name": "r²SCAN", "program": "dft", "known_error": "On alloys and other crystals with few anions or none in our tests, it missed measured formation enthalpies by 0.05 eV per atom and volumes by 1.5% on average. Its competing phases and elements may have used any of our builds. Put on one zero, their energies agreed within 0.13 meV per atom in nine of ten, but about one magnetic run in fifty ended in another state."}, "notes": ["A learned potential took the relaxation's first steps, and DFT finished it. No distortion of lower symmetry was looked for, except any that an order of spins or orbitals brings, so the crystal may be unstable against one.", "The hull is built from a list of measured and predicted phases of these elements, in the same method. Most of those were relaxed by a learned potential and then loosely by DFT, which in a few left the potential's cell as it was.", "In our tests the cohesive energies of 22 transition metals missed by 0.4 eV per atom on average, and a compound carries its elements' errors in proportion.", "The states at the Fermi level are averaged over about 0.1 eV.", "A label such as Ti1 counts that element's sites, in the structure's order.", "The formation energy is relative to ω-Ti (lower in r²SCAN than its usual form), α-Ga and fcc Al.", "Our list of phases has no other structure of this formula, so none was compared.", "This is the lowest state found from eight collinear starts."], "structure": {"cell": {"a": 3.965, "b": 11.904, "c": 8.056}, "sites": [["Ti", "4k", 0, 0, 0.248], ["Ti", "8n", 0, 0.3329, 0.2462], ["Ga", "4i", 0, 0.164, 0], ["Al", "2b", 0.5, 0, 0], ["Al", "2c", 0.5, 0, 0.5], ["Al", "4j", 0, 0.167, 0.5]], "relaxed_in": "r²SCAN", "before_relaxation": {"source": "a calculated one from the Alexandria database", "space_group": "Cmmm", "cell": {"a": 3.982, "b": 11.978, "c": 8.064}, "sites": [["Ti", "4k", 0, 0, 0.2487], ["Ti", "8n", 0, 0.333, 0.247], ["Ga", "4i", 0, 0.1641, 0], ["Al", "2b", 0.5, 0, 0], ["Al", "2c", 0.5, 0, 0.5], ["Al", "4j", 0, 0.1669, 0.5]]}}, "values": {"formation_energy_eV_per_atom": -0.472, "energy_above_hull_meV_per_atom": 9, "cohesive_energy_eV_per_atom": 4.48, "band_gap_eV": 0.0, "states_at_fermi_level_per_eV_per_atom": 0.73, "unenhanced_sommerfeld_coefficient_mJ_per_K2_per_mol_of_atoms": 1.73, "density_g_per_cm3": 4.67, "volume_Å3_per_atom": 15.84, "magnetic_order": "none", "dimensions_of_bonding": 3, "is_polar": false, "nearest_neighbours_Å": {"Ga–Al": 2.78, "Ti–Ga": 2.79, "Al–Al": 2.8, "Ti–Ti": 2.8}, "neighbours": {"Ti1": "2 Ga at 2.79 Å, 4 Ti at 2.81 Å and 6 Al (2 at 2.81 and 4 at 2.84 Å) [cuboctahedron]", "Ti2": "4 Ti (2 at 2.80 and 2 at 2.81 Å), 3 Ga (2 at 2.80 and 1 at 2.82 Å) and 5 Al (1 at 2.81, 1 at 2.84 and 3 at 2.85 Å) [cuboctahedron]", "Ga": "2 Al at 2.78 Å, 8 Ti (2 at 2.79, 4 at 2.80 and 2 at 2.82 Å) and 2 Ga at 2.85 Å [cuboctahedron]", "Al1": "4 Ga at 2.78 Å and 8 Ti at 2.81 Å [cuboctahedron]", "Al2": "4 Al at 2.81 Å and 8 Ti (4 at 2.84 and 4 at 2.85 Å) [cuboctahedron]", "Al3": "4 Al (2 at 2.80 and 2 at 2.81 Å) and 8 Ti (4 at 2.84 and 4 at 2.85 Å) [cuboctahedron]"}, "lowest_mixture_of_other_formulas": [{"formula": "Ti5Ga3", "space_group": "I4/mcm", "share_of_atoms": 0.444, "formation_energy_eV_per_atom": -0.507, "structure_is_from": "the Materials Project"}, {"formula": "TiAl2", "space_group": "I4_1/amd", "share_of_atoms": 0.333, "formation_energy_eV_per_atom": -0.471, "structure_is_from": "the Materials Project"}, {"formula": "TiAl", "space_group": "P4/mmm", "share_of_atoms": 0.222, "formation_energy_eV_per_atom": -0.444, "structure_is_from": "the Materials Project"}], "energy_above_that_mixture_meV_per_atom": 9}, "notes_on_the_results": {"notes": ["The relaxed crystal is itself among the listed phases, one from Alexandria."]}, "run_times": {"relaxation_and_ground_state": ["The learned potential PET-MAD, first guess at the structure, which DFT may not use (12 atoms): 10 s on 4 vCPUs (Intel Xeon).", "r²SCAN single point, 9 runs (12 atoms): from 8 s (240 k-points, light settings) to 38 s (162 k-points, spin-polarised, light settings) on 4 vCPUs (AMD EPYC), summing to 3.4 min.", "r²SCAN single point, 5 runs (spin-polarised): from 10 s (12 atoms, 162 k-points, light settings) to 65 s (12 atoms, 432 k-points) on 16 vCPUs (AMD EPYC), summing to 2.6 min.", "r²SCAN relaxation (12 atoms, 240 k-points, 5 steps): 13 s on 16 vCPUs (AMD EPYC).", "r²SCAN single point with band energies (12 atoms, 240 k-points, bands at 217 k-points): 14 s on 16 vCPUs (AMD EPYC).", "Together these used 63 vCPU-minutes."]}}